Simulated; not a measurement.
{"formula": "TlCeTe2", "space_group": "R-3m", "property": "refractive index and optical absorption", "method": {"name": "r²SCAN+rVV10 by independent particles, moved to HSE06's gap, without excitons, local fields, phonons or spin–orbit coupling", "program": "dft", "known_error": "We have no test on magnets, and in our tests on 54 other crystals with direct gaps over 1.2 eV, it missed the refractive index measured below the gap by 3% on average."}, "notes": ["In a magnet one shift for all transitions is crude, and those within an ion's own shell, which colour many such crystals, are missing. With Tl, spin–orbit coupling could lower the edge by anything from almost nothing to about 1.2 eV, and no value from this spectrum is corrected for that. If p, d or f levels of Tl and Te form a band edge, spin–orbit coupling mixes them, which can brighten a weak or forbidden transition, though not one that parity forbids, and can shrink the spread between polarisations. r²SCAN+rVV10 misplaces the f levels of Ce, so the transitions from or to them are unreliable.", "Spin–orbit coupling, which is left out, splits a partly filled f shell, and may change the gap and this spectrum markedly.", "The onsets share the error of HSE06's gap. We have no test on such magnets, and in our tests on 44 magnetic insulators of 3d metals HSE06 missed the measured gap by 0.7 eV on average.", "The remaining notes are on the crystal's structure and ground state.", "r²SCAN leaves the 4f electron of trivalent Ce at the Fermi level, which can make an insulator a metal. A partly filled 4f shell has several states in r²SCAN, and a calculation can end in one that is up to 0.1 eV per atom above the lowest.", "r²SCAN+rVV10 can choose the wrong magnetic order, or give one to a crystal that really has none."], "caution": "Some of these results are doubtful; see the notes after them.", "structure": {"cell": {"a": 4.591, "c": 24.121}, "sites": [["Tl", "3a", 0, 0, 0], ["Ce", "3b", 0, 0, 0.5], ["Te", "6c", 0, 0, 0.2411]], "relaxed_in": "r²SCAN+rVV10", "starting_structure": "a calculated one from the Open Quantum Materials Database"}, "values": {"refractive_index_at_long_wavelengths": 2.9, "electronic_permittivity": 8.38, "refractive_index_at_589_nm": 3.31, "refractive_index_at_589_nm_by_polarisation": {"across c": 3.33, "along c": 3.28}, "birefringence_at_long_wavelengths": 0.007, "birefringence_at_589_nm": 0.059, "abbe_number": null, "onset_of_direct_absorption_at_1_per_μm_eV": 1.85, "onset_above_band_gap_eV": 0.49, "onset_of_direct_absorption_at_10_per_μm_eV": 2.69, "direct_absorption_at_589_nm_per_μm": 1.7, "efficiency_of_an_ideal_solar_cell_0.5_μm_thick_by_direct_absorption_percent": 19.7}, "ground_state": {"method": "r²SCAN+rVV10", "program": "dft", "energy_above_hull_meV_per_atom": 0, "magnetic_order": "antiferromagnetic"}, "notes_on_the_results": {"notes": ["Every transition is moved up by 0.38 eV, which makes the least direct gap 1.36 eV, as in HSE06. That is also its band gap.", "The transition across r²SCAN+rVV10's least direct gap is forbidden or nearly so: its Kane energy 2|p|²/m is under 0.01 eV. The first transition at that point whose mean Kane energy is 1 eV or more lies 1.93 eV higher.", "Direct absorption that is under 1 per μm, but can still matter in a thick piece, begins at the least direct gap of 1.36 eV.", "Some polarisation reaches 1 per μm at 1.79 eV, and at 2.15 eV all of them do, a spread of 0.35 eV. By axis, it is first reached at 1.81 eV across c and 2.14 eV along c.", "Up to 8 eV, the mean ε₂, smoothed by 0.1 eV, has a peak of 18 at 4.7 eV.", "Light of 589 nm lies above the direct gap, so the index there is the real part of a complex one, which we haven't tested and which can change fast with the wavelength. The mean index rises by 0.4441 from 656 to 486 nm, for an Abbe number of 5.2, which doesn't count, since the crystal absorbs at or near those wavelengths.", "Sunlight (AM1.5G) offers 34.3 mA/cm² above the band gap of 1.36 eV, of which a film 500 nm thick on a mirror, with no reflection at its front, absorbs 20.4. With only the radiative loss of a perfect absorber with that gap, a film's efficiency would be 19.7%.", "The order of its spins splits polarisations that the given structure makes alike, so the spread of the onsets is unsure, and the birefringence may owe something to that order.", "The remaining notes are on the crystal's structure and ground state.", "Beside the open 4f shell of trivalent Ce, the gap in r²SCAN+rVV10 usually opens at the 4f levels, and one of this size was typically a third of HSE06's in our tests."]}, "run_times": {"this_property": ["HSE06 single point with band energies, 2 runs (8 atoms, 30 k-points, bands at 7 k-points, spin-polarised): 3.5 to 7.5 min each on 16 vCPUs.", "PBEsol+U single point, 2 runs (8 atoms, 10 k-points, spin-polarised): 6 to 72 s each on 4 vCPUs.", "PBEsol+U search for the lowest filling of the orbitals (8 atoms, 10 k-points, spin-polarised, light settings): 14 s on 4 vCPUs (AMD EPYC).", "r²SCAN+rVV10 single point with independent-particle optics, 2 runs (8 atoms, 968 k-points, spin-polarised): 2.9 min (1 k-point for the optics, 39 empty bands) and 45 min (74 empty bands, k·p interpolation between the k-points) on 16 vCPUs (Intel Xeon).", "Together these used 16 vCPU-hours."]}}